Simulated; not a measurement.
{"material": "amorphous Si₀.₈Hf₀.₂O₂ on SiGe", "family": "amorphous insulators on silicon, germanium and other cubic channels", "design": {"channel": "SiGe", "host": "Si", "guest": "Hf", "share": 0.2, "nitrogen": 0}, "what": "one periodic stack of amorphous Si₀.₈Hf₀.₂O₂ and SiGe(001), with two interfaces", "formula": "Hf9Ge44O106Si80", "method": "A stack is periodic, with two abrupt interfaces on SiGe(001), and has no native oxide, interlayer, hydrogen or fixed charge. The insulator has just enough extra anions to take the electrons of the faces' cut bonds. The channel is an unstrained, ordered cell of eight atoms, and not a random alloy. The insulator was melted and quenched between the faces by the learned potential PET-MAD, with every mass set to 25 u, under restraints that keep the channel whole, its back bonds free of anions, the anions apart and the film unpolarised. Then r²SCAN relaxed it for up to about eight steps at one k-point, with the channel's inner planes held, and lined up the two sides by the potentials at their atoms. The insulator's edges are medians over 6 cells of the glass alone, which PET-MAD quenched and r²SCAN relaxed. They are from PBE0 with 1/ε∞ of exact exchange, in one snapshot of PET-MAD's zero-point and 300 K vibrations. The channel's edges are HSE06's at r²SCAN's lattice, with the valence edge raised as spin–orbit coupling raises r²SCAN's. The code is our DFT code, but for the channel's lattice and spin–orbit shift and the glass's ε∞, which are VASP's.", "check_against_measurements": {"summary": "This method failed its check, against internal photoemission from one group on 12 channels and photoemission from seven groups on silicon. Between channels, a change in the insulator's conduction edge over the channel's valence edge was 0.68 eV off (root mean square), where 0.5 was allowed and predicting no change gives 0.70. A change of insulator was 0.69 eV off for electrons, against 0.64, and 0.87 for holes, against 0.92. Without silica, both were about twice as far off as predicting no change. Against internal photoemission, the conduction edges of insulators other than silica lay 0.5 eV too low on silicon, on average, and 0.5 eV too high on germanium. Barriers for holes were 0.7 eV too high on average, and Al₂O₃'s and HfO₂'s on silicon 0.9 to 2.3 eV too high. Nine of the alloy channels weren't compared, SiGe among them. The channel's gap, which the barrier for electrons subtracts, is unchecked, as are the density, the permittivity and the bonds.", "properties": {}}, "caveats": ["The potential feels no long-range field, and it sets where the ions near the interface end up, and so the interface's dipole. Melting eight pairs again in r²SCAN moved their mean barriers by up to 0.7 eV, and the standard errors leave that out.", "A stack has a gap if r²SCAN gives it over 0.3 eV at its one k-point. The others are averaged in, and the mean is unsound if they are the majority.", "By our own rule, a cell is partly crystallised if its cations' strongest Bragg peak is over half a perfect crystal's. Glassy ones have 0.15 to 0.4 of it, and some lie between.", "The hybrid's gaps of these glasses can miss those of real films by about 2 eV either way. Silica's is 9.9 eV against a measured 8.9 (Afanas'ev and Stesmans, 2000)."], "this_stack": {"electron_barrier_ev": 3.489, "hole_barrier_ev": 4.587, "r2scan_gap_at_one_k_point_ev": 0.845}, "mean_of_all_stacks": {"electron_barrier_ev": 3.393, "hole_barrier_ev": 4.682, "percent_with_a_gap": 90.0}, "partly_crystallised": false, "strongest_bragg_peak_of_the_cations": 0.168, "mean_atom_of_the_channel_faces": {"bonds_to_insulator_anions": 1.938, "bonds_to_insulator_cations": 0.0, "bonds_along_the_face": 0.125, "share_with_under_four_bonds": 0.125}, "largest_force_left_ev_angstrom": 0.395, "quench_ps": 13.8, "structure_from_learned_potential": {"lattice_angstrom": [[11.106, 0.0, 0.0], [0.0, 11.106, 0.0], [0.0, 0.0, 33.106]], "sites_fractional": [["Si", 0.0212, 0.0301, 0.4227], ["Ge", 0.2382, 0.2318, 0.4142], ["Si", 0.962, 0.4278, 0.4191], ["Ge", 0.2995, 0.7581, 0.4089], ["Si", 0.4292, 0.9981, 0.4361], ["Ge", 0.7868, 0.2848, 0.4079], ["Si", 0.5665, 0.5159, 0.44], ["Ge", 0.7254, 0.7536, 0.4147], ["Si", 0.1191, 0.3722, 0.3747], ["Ge", 0.3842, 0.1143, 0.3765], ["Si", 0.128, 0.8781, 0.3819], ["Ge", 0.4058, 0.6005, 0.374], ["Si", 0.6159, 0.3907, 0.3796], ["Ge", 0.8866, 0.1203, 0.3736], ["Si", 0.6029, 0.8809, 0.3739], ["Ge", 0.8844, 0.6193, 0.3843], ["Si", 0.0049, 0.2478, 0.3327], ["Ge", 0.2458, 0.9983, 0.3356], ["Si", 0.0066, 0.7487, 0.3394], ["Ge", 0.2476, 0.5031, 0.3355], ["Si", 0.5049, 0.2523, 0.3375], ["Ge", 0.7441, 0.9995, 0.3355], ["Si", 0.5016, 0.7468, 0.3326], ["Ge", 0.7488, 0.5071, 0.3371], ["Si", 0.1223, 0.125, 0.2935], ["Ge", 0.3778, 0.375, 0.2935], ["Si", 0.1223, 0.625, 0.2935], ["Ge", 0.3778, 0.875, 0.2935], ["Si", 0.6223, 0.125, 0.2935], ["Ge", 0.8778, 0.375, 0.2935], ["Si", 0.6223, 0.625, 0.2935], ["Ge", 0.8778, 0.875, 0.2935], ["Si", 0.0027, 0.0, 0.2516], ["Ge", 0.2472, 0.25, 0.2516], ["Si", 0.0027, 0.5, 0.2516], ["Ge", 0.2472, 0.75, 0.2516], ["Si", 0.5027, 0.0, 0.2516], ["Ge", 0.7472, 0.25, 0.2516], ["Si", 0.5027, 0.5, 0.2516], ["Ge", 0.7472, 0.75, 0.2516], ["Si", 0.1223, 0.375, 0.2097], ["Ge", 0.3778, 0.125, 0.2097], ["Si", 0.1223, 0.875, 0.2097], ["Ge", 0.3778, 0.625, 0.2097], ["Si", 0.6223, 0.375, 0.2097], ["Ge", 0.8778, 0.125, 0.2097], ["Si", 0.6223, 0.875, 0.2097], ["Ge", 0.8778, 0.625, 0.2097], ["Si", 0.0027, 0.25, 0.1677], ["Ge", 0.2472, 0.0, 0.1677], ["Si", 0.0027, 0.75, 0.1677], ["Ge", 0.2472, 0.5, 0.1677], ["Si", 0.5027, 0.25, 0.1677], ["Ge", 0.7472, 0.0, 0.1677], ["Si", 0.5027, 0.75, 0.1677], ["Ge", 0.7472, 0.5, 0.1677], ["Si", 0.1223, 0.125, 0.1258], ["Ge", 0.3778, 0.375, 0.1258], ["Si", 0.1223, 0.625, 0.1258], ["Ge", 0.3778, 0.875, 0.1258], ["Si", 0.6223, 0.125, 0.1258], ["Ge", 0.8778, 0.375, 0.1258], ["Si", 0.6223, 0.625, 0.1258], ["Ge", 0.8778, 0.875, 0.1258], ["Si", 0.011, 0.9963, 0.0837], ["Ge", 0.2459, 0.2508, 0.0859], ["Si", 0.9972, 0.5073, 0.0826], ["Ge", 0.2436, 0.7482, 0.0829], ["Si", 0.5048, 0.9997, 0.0837], ["Ge", 0.7472, 0.2527, 0.0828], ["Si", 0.5026, 0.5029, 0.0828], ["Ge", 0.7421, 0.7529, 0.0829], ["Si", 0.1232, 0.3805, 0.0443], ["Ge", 0.3841, 0.1324, 0.046], ["Si", 0.1245, 0.8703, 0.0376], ["Ge", 0.3983, 0.6545, 0.0411], ["Si", 0.6265, 0.3811, 0.0396], ["Ge", 0.8948, 0.1353, 0.046], ["Si", 0.6178, 0.8779, 0.0389], ["Ge", 0.8757, 0.6371, 0.0392], ["Si", 0.0375, 0.2326, 0.0024], ["Ge", 0.2521, 0.02, 0.002], ["Si", 0.9713, 0.7801, 0.9947], ["Ge", 0.2843, 0.4875, 0.0138], ["Si", 0.4765, 0.2774, 0.004], ["Ge", 0.7789, 0.9951, 0.0083], ["Si", 0.5502, 0.7589, 0.9822], ["Ge", 0.7236, 0.5373, 0.9958], ["O", 0.5113, 0.5674, 0.8273], ["Si", 0.6733, 0.0648, 0.8627], ["O", 0.2458, 0.5745, 0.8102], ["O", 0.725, 0.6778, 0.6754], ["O", 0.3575, 0.0729, 0.7839], ["O", 0.7274, 0.2547, 0.601], ["O", 0.7439, 0.0988, 0.9693], ["O", 0.2675, 0.2027, 0.7183], ["O", 0.8461, 0.1077, 0.6446], ["O", 0.6291, 0.7536, 0.802], ["Si", 0.3385, 0.3245, 0.6137], ["Si", 0.1251, 0.2147, 0.7024], ["Si", 0.6684, 0.3292, 0.8759], ["O", 0.1726, 0.0181, 0.531], ["Si", 0.0486, 0.7173, 0.9062], ["O", 0.5798, 0.0044, 0.832], ["Si", 0.749, 0.8034, 0.6994], ["Si", 0.6506, 0.1309, 0.481], ["Si", 0.396, 0.7895, 0.6424], ["O", 0.043, 0.5975, 0.8785], ["O", 0.162, 0.2832, 0.5217], ["O", 0.135, 0.1277, 0.997], ["O", 0.6309, 0.8919, 0.6967], ["Si", 0.7697, 0.7319, 0.7911], ["Si", 0.395, 0.7569, 0.5538], ["O", 0.5694, 0.6288, 0.9002], ["O", 0.2386, 0.4708, 0.4927], ["O", 0.9848, 0.8338, 0.8844], ["O", 0.7185, 0.4064, 0.7729], ["O", 0.4298, 0.7972, 0.8423], ["O", 0.5804, 0.6177, 0.9942], ["O", 0.4437, 0.5293, 0.4679], ["O", 0.8818, 0.8916, 0.9846], ["Si", 0.8549, 0.7612, 0.5615], ["O", 0.7622, 0.8412, 0.4572], ["O", 0.5322, 0.3894, 0.8797], ["Si", 0.0869, 0.2759, 0.9152], ["O", 0.1088, 0.3359, 0.6753], ["O", 0.8531, 0.8268, 0.816], ["O", 0.7876, 0.3259, 0.5269], ["Si", 0.3077, 0.0013, 0.5159], ["Si", 0.8369, 0.3075, 0.5734], ["O", 0.8901, 0.8472, 0.5231], ["O", 0.4744, 0.0646, 0.7138], ["O", 0.3126, 0.0231, 0.9521], ["O", 0.0247, 0.4068, 0.4636], ["Si", 0.6602, 0.3747, 0.5115], ["O", 0.1171, 0.585, 0.6781], ["O", 0.3209, 0.4965, 0.7342], ["O", 0.5523, 0.5087, 0.6831], ["Si", 0.1218, 0.9568, 0.7108], ["O", 0.9978, 0.709, 0.9527], ["O", 0.38, 0.3669, 0.5688], ["Si", 0.0125, 0.2927, 0.8342], ["Si", 0.7225, 0.1834, 0.6444], ["O", 0.3291, 0.275, 0.4552], ["Si", 0.8524, 0.8503, 0.8643], ["O", 0.0317, 0.9623, 0.7486], ["O", 0.546, 0.0509, 0.4595], ["Si", 0.6971, 0.6778, 0.9193], ["O", 0.0352, 0.4922, 0.5344], ["O", 0.3758, 0.3755, 0.9895], ["O", 0.288, 0.9316, 0.8821], ["O", 0.1538, 0.1442, 0.9087], ["Hf", 0.3564, 0.7616, 0.901], ["Hf", 0.9396, 0.1026, 0.7673], ["O", 0.3368, 0.7772, 0.5978], ["O", 0.9618, 0.6709, 0.5777], ["O", 0.5793, 0.2467, 0.506], ["O", 0.3066, 0.7276, 0.6741], ["O", 0.3252, 0.654, 0.5284], ["O", 0.117, 0.1355, 0.433], ["O", 0.5032, 0.2949, 0.7369], ["O", 0.3145, 0.0006, 0.4662], ["O", 0.4331, 0.928, 0.6514], ["Si", 0.6114, 0.6108, 0.655], ["O", 0.3844, 0.8836, 0.5299], ["Si", 0.4951, 0.5287, 0.8737], ["O", 0.1924, 0.694, 0.7432], ["O", 0.262, 0.9659, 0.7232], ["O", 0.7394, 0.034, 0.5038], ["O", 0.0629, 0.0015, 0.6044], ["O", 0.1422, 0.3559, 0.8303], ["Si", 0.3441, 0.0819, 0.7353], ["O", 0.4137, 0.6927, 0.7698], ["O", 0.7378, 0.201, 0.4509], ["O", 0.7962, 0.9858, 0.8683], ["Hf", 0.4239, 0.3959, 0.6971], ["O", 0.1798, 0.3864, 0.9114], ["O", 0.7823, 0.7635, 0.7447], ["O", 0.9793, 0.2882, 0.8821], ["O", 0.8656, 0.4455, 0.5875], ["O", 0.4292, 0.7783, 0.955], ["O", 0.4339, 0.8577, 0.4205], ["O", 0.9467, 0.9892, 0.4625], ["O", 0.6028, 0.476, 0.5405], ["Si", 0.496, 0.7034, 0.8095], ["O", 0.5297, 0.7037, 0.5575], ["O", 0.7022, 0.2861, 0.9216], ["O", 0.5258, 0.2022, 0.9657], ["Si", 0.5405, 0.9916, 0.6772], ["Si", 0.9831, 0.5266, 0.5785], ["Hf", 0.6758, 0.2696, 0.7391], ["Si", 0.7996, 0.4564, 0.8094], ["O", 0.3708, 0.1294, 0.8754], ["O", 0.5175, 0.7152, 0.6444], ["Si", 0.1779, 0.7082, 0.6951], ["O", 0.9552, 0.225, 0.5705], ["O", 0.3571, 0.5688, 0.8866], ["O", 0.6193, 0.6489, 0.4342], ["O", 0.0261, 0.2264, 0.7376], ["O", 0.096, 0.0791, 0.6828], ["Si", 0.319, 0.5913, 0.4849], ["O", 0.6874, 0.2069, 0.8488], ["Si", 0.6464, 0.1637, 0.9418], ["O", 0.2548, 0.686, 0.455], ["O", 0.6632, 0.4399, 0.4676], ["O", 0.2302, 0.2275, 0.6062], ["O", 0.6597, 0.7873, 0.9497], ["Hf", 0.3506, 0.2877, 0.5151], ["Si", 0.292, 0.6061, 0.7652], ["Si", 0.6315, 0.6015, 0.5647], ["O", 0.7191, 0.2764, 0.6819], ["O", 0.6134, 0.0851, 0.6487], ["O", 0.8226, 0.854, 0.597], ["O", 0.1915, 0.7348, 0.9135], ["O", 0.4368, 0.2868, 0.6469], ["O", 0.922, 0.3792, 0.8088], ["O", 0.7734, 0.7412, 0.8842], ["Hf", 0.4052, 0.0003, 0.8351], ["O", 0.7507, 0.6676, 0.5472], ["O", 0.376, 0.1233, 0.5308], ["Hf", 0.1125, 0.1379, 0.5724], ["O", 0.7608, 0.5659, 0.9431], ["Hf", 0.9186, 0.9544, 0.6338], ["O", 0.2877, 0.4443, 0.6426], ["Si", 0.8338, 0.9288, 0.4874], ["Si", 0.2767, 0.0655, 0.9066], ["O", 0.648, 0.5597, 0.6109], ["O", 0.608, 0.0704, 0.9066], ["Si", 0.1081, 0.4098, 0.5039], ["O", 0.0002, 0.155, 0.819], ["Hf", 0.1862, 0.4991, 0.8621], ["O", 0.817, 0.599, 0.8027], ["O", 0.1032, 0.8327, 0.6849], ["O", 0.0104, 0.2815, 0.9576], ["Si", 0.1448, 0.4628, 0.6533], ["O", 0.7431, 0.4364, 0.8548], ["O", 0.0813, 0.4818, 0.6105], ["O", 0.8648, 0.8723, 0.6831], ["O", 0.7669, 0.1288, 0.7588]]}, "structure_after_r2scan": {"lattice_angstrom": [[11.106, 0.0, 0.0], [0.0, 11.106, 0.0], [0.0, 0.0, 33.106]], "sites_fractional": [["Si", 0.0229, 0.0263, 0.4229], ["Ge", 0.2357, 0.2307, 0.4144], ["Si", 0.9667, 0.4226, 0.4195], ["Ge", 0.2824, 0.7402, 0.4058], ["Si", 0.4553, 0.0139, 0.4304], ["Ge", 0.7965, 0.2836, 0.41], ["Si", 0.5755, 0.5088, 0.4402], ["Ge", 0.7377, 0.7393, 0.4156], ["Si", 0.1196, 0.3693, 0.375], ["Ge", 0.3783, 0.1235, 0.3752], ["Si", 0.1249, 0.8747, 0.3819], ["Ge", 0.4071, 0.5928, 0.3745], ["Si", 0.623, 0.3823, 0.3822], ["Ge", 0.8864, 0.1168, 0.3747], ["Si", 0.6135, 0.8573, 0.3735], ["Ge", 0.892, 0.6106, 0.3851], ["Si", 0.0033, 0.2448, 0.3328], ["Ge", 0.2458, 0.9969, 0.3355], ["Si", 0.0042, 0.7464, 0.3386], ["Ge", 0.2444, 0.5013, 0.335], ["Si", 0.5058, 0.2555, 0.3373], ["Ge", 0.741, 0.9971, 0.3364], ["Si", 0.4947, 0.7403, 0.3312], ["Ge", 0.748, 0.5037, 0.3378], ["Si", 0.1223, 0.125, 0.2935], ["Ge", 0.3778, 0.375, 0.2935], ["Si", 0.1223, 0.625, 0.2935], ["Ge", 0.3778, 0.875, 0.2935], ["Si", 0.6223, 0.125, 0.2935], ["Ge", 0.8778, 0.375, 0.2935], ["Si", 0.6223, 0.625, 0.2935], ["Ge", 0.8778, 0.875, 0.2935], ["Si", 0.0027, 0.0, 0.2516], ["Ge", 0.2472, 0.25, 0.2516], ["Si", 0.0027, 0.5, 0.2516], ["Ge", 0.2472, 0.75, 0.2516], ["Si", 0.5027, 0.0, 0.2516], ["Ge", 0.7472, 0.25, 0.2516], ["Si", 0.5027, 0.5, 0.2516], ["Ge", 0.7472, 0.75, 0.2516], ["Si", 0.1223, 0.375, 0.2097], ["Ge", 0.3778, 0.125, 0.2097], ["Si", 0.1223, 0.875, 0.2097], ["Ge", 0.3778, 0.625, 0.2097], ["Si", 0.6223, 0.375, 0.2097], ["Ge", 0.8778, 0.125, 0.2097], ["Si", 0.6223, 0.875, 0.2097], ["Ge", 0.8778, 0.625, 0.2097], ["Si", 0.0027, 0.25, 0.1677], ["Ge", 0.2472, 0.0, 0.1677], ["Si", 0.0027, 0.75, 0.1677], ["Ge", 0.2472, 0.5, 0.1677], ["Si", 0.5027, 0.25, 0.1677], ["Ge", 0.7472, 0.0, 0.1677], ["Si", 0.5027, 0.75, 0.1677], ["Ge", 0.7472, 0.5, 0.1677], ["Si", 0.1223, 0.125, 0.1258], ["Ge", 0.3778, 0.375, 0.1258], ["Si", 0.1223, 0.625, 0.1258], ["Ge", 0.3778, 0.875, 0.1258], ["Si", 0.6223, 0.125, 0.1258], ["Ge", 0.8778, 0.375, 0.1258], ["Si", 0.6223, 0.625, 0.1258], ["Ge", 0.8778, 0.875, 0.1258], ["Si", 0.0113, 0.9972, 0.0838], ["Ge", 0.2464, 0.2506, 0.086], ["Si", 0.9981, 0.5058, 0.0831], ["Ge", 0.2428, 0.7476, 0.0835], ["Si", 0.5052, 0.9989, 0.0842], ["Ge", 0.7488, 0.2513, 0.0835], ["Si", 0.5029, 0.5025, 0.083], ["Ge", 0.7437, 0.7514, 0.0828], ["Si", 0.1231, 0.3804, 0.044], ["Ge", 0.3857, 0.1317, 0.0462], ["Si", 0.126, 0.8701, 0.0376], ["Ge", 0.3991, 0.6568, 0.0423], ["Si", 0.6283, 0.3793, 0.0405], ["Ge", 0.896, 0.1364, 0.0459], ["Si", 0.6203, 0.8788, 0.0393], ["Ge", 0.8782, 0.6346, 0.0391], ["Si", 0.0398, 0.2307, 0.0026], ["Ge", 0.2538, 0.0195, 0.0028], ["Si", 0.9726, 0.7793, 0.9956], ["Ge", 0.2923, 0.485, 0.0176], ["Si", 0.48, 0.2761, 0.005], ["Ge", 0.782, 0.9938, 0.0091], ["Si", 0.5556, 0.7571, 0.9845], ["Ge", 0.7265, 0.5337, 0.9968], ["O", 0.5172, 0.5661, 0.8289], ["Si", 0.6747, 0.0623, 0.8643], ["O", 0.2567, 0.5611, 0.8103], ["O", 0.7253, 0.6723, 0.6785], ["O", 0.3541, 0.0567, 0.7827], ["O", 0.7335, 0.2461, 0.6011], ["O", 0.7464, 0.1013, 0.9711], ["O", 0.2545, 0.1786, 0.7176], ["O", 0.8502, 0.0954, 0.6423], ["O", 0.631, 0.754, 0.8031], ["Si", 0.3424, 0.3031, 0.6138], ["Si", 0.1142, 0.1905, 0.7005], ["Si", 0.6726, 0.3277, 0.8767], ["O", 0.1872, 0.0119, 0.5243], ["Si", 0.0558, 0.717, 0.9079], ["O", 0.58, 0.0011, 0.834], ["Si", 0.7494, 0.8013, 0.7003], ["Si", 0.6665, 0.1388, 0.4817], ["Si", 0.3945, 0.7739, 0.6421], ["O", 0.0564, 0.598, 0.8798], ["O", 0.1751, 0.2767, 0.521], ["O", 0.1358, 0.1252, 0.9969], ["O", 0.6285, 0.885, 0.6974], ["Si", 0.7713, 0.7316, 0.792], ["Si", 0.401, 0.7455, 0.5535], ["O", 0.5705, 0.6296, 0.9019], ["O", 0.2347, 0.4705, 0.4874], ["O", 0.9886, 0.8313, 0.8855], ["O", 0.7252, 0.3977, 0.7733], ["O", 0.4305, 0.7931, 0.8428], ["O", 0.585, 0.6148, 0.9952], ["O", 0.4495, 0.5164, 0.4675], ["O", 0.8837, 0.8903, 0.9845], ["Si", 0.8656, 0.7539, 0.5615], ["O", 0.7611, 0.8366, 0.4574], ["O", 0.537, 0.3892, 0.8814], ["Si", 0.0885, 0.2709, 0.9152], ["O", 0.1003, 0.3119, 0.673], ["O", 0.8557, 0.8247, 0.8175], ["O", 0.796, 0.3286, 0.5294], ["Si", 0.3234, 0.9887, 0.5108], ["Si", 0.8459, 0.3, 0.5749], ["O", 0.8929, 0.8425, 0.5231], ["O", 0.4652, 0.0514, 0.7116], ["O", 0.3177, 0.0258, 0.953], ["O", 0.023, 0.3941, 0.4643], ["Si", 0.6703, 0.3778, 0.5131], ["O", 0.1195, 0.5587, 0.6817], ["O", 0.3339, 0.486, 0.7342], ["O", 0.565, 0.491, 0.6829], ["Si", 0.115, 0.9328, 0.7125], ["O", 0.0003, 0.707, 0.9537], ["O", 0.3837, 0.35, 0.5695], ["Si", 0.0157, 0.2903, 0.834], ["Si", 0.7261, 0.1705, 0.6437], ["O", 0.331, 0.2668, 0.4555], ["Si", 0.8553, 0.8473, 0.8659], ["O", 0.0313, 0.9451, 0.7516], ["O", 0.5623, 0.0843, 0.4535], ["Si", 0.7005, 0.6752, 0.9209], ["O", 0.0433, 0.4772, 0.535], ["O", 0.3784, 0.374, 0.9912], ["O", 0.2943, 0.9282, 0.8836], ["O", 0.156, 0.1393, 0.9087], ["Hf", 0.3618, 0.7593, 0.9031], ["Hf", 0.9341, 0.0843, 0.7692], ["O", 0.3386, 0.7609, 0.5971], ["O", 0.9724, 0.6606, 0.5759], ["O", 0.5885, 0.2509, 0.5073], ["O", 0.299, 0.7147, 0.6724], ["O", 0.3381, 0.6386, 0.528], ["O", 0.1227, 0.1268, 0.4345], ["O", 0.5087, 0.2812, 0.736], ["O", 0.3489, 0.9752, 0.4615], ["O", 0.4348, 0.9122, 0.6499], ["Si", 0.6173, 0.6011, 0.6565], ["O", 0.3897, 0.8712, 0.5296], ["Si", 0.4988, 0.528, 0.8753], ["O", 0.1978, 0.678, 0.7438], ["O", 0.2565, 0.9437, 0.7227], ["O", 0.7404, 0.0289, 0.5038], ["O", 0.0708, 0.9919, 0.5999], ["O", 0.1481, 0.3477, 0.831], ["Si", 0.3365, 0.0618, 0.7341], ["O", 0.4193, 0.6853, 0.7702], ["O", 0.7666, 0.2115, 0.4575], ["O", 0.7979, 0.9827, 0.8697], ["Hf", 0.4321, 0.3832, 0.6959], ["O", 0.1827, 0.3807, 0.9118], ["O", 0.7851, 0.7681, 0.746], ["O", 0.9818, 0.2838, 0.8818], ["O", 0.8782, 0.4353, 0.5912], ["O", 0.4353, 0.7785, 0.9566], ["O", 0.5143, 0.8963, 0.4089], ["O", 0.9477, 0.9843, 0.4627], ["O", 0.6067, 0.4747, 0.5423], ["Si", 0.499, 0.7004, 0.8103], ["O", 0.538, 0.7014, 0.5596], ["O", 0.7076, 0.2855, 0.9223], ["O", 0.5282, 0.2045, 0.9658], ["Si", 0.5385, 0.981, 0.676], ["Si", 0.9935, 0.5163, 0.5786], ["Hf", 0.6815, 0.2615, 0.7391], ["Si", 0.8035, 0.454, 0.8094], ["O", 0.3732, 0.1257, 0.8748], ["O", 0.5129, 0.6959, 0.6473], ["Si", 0.1762, 0.687, 0.6959], ["O", 0.9631, 0.2161, 0.57], ["O", 0.3598, 0.566, 0.8878], ["O", 0.6196, 0.6457, 0.435], ["O", 0.0128, 0.2027, 0.7349], ["O", 0.0847, 0.0507, 0.682], ["Si", 0.3261, 0.5826, 0.4837], ["O", 0.689, 0.2039, 0.85], ["Si", 0.65, 0.1647, 0.9429], ["O", 0.2658, 0.6877, 0.4561], ["O", 0.6758, 0.4433, 0.4697], ["O", 0.2354, 0.206, 0.6052], ["O", 0.6658, 0.7838, 0.9517], ["Hf", 0.3681, 0.2773, 0.5138], ["Si", 0.3012, 0.5939, 0.7654], ["Si", 0.6397, 0.5993, 0.5661], ["O", 0.7263, 0.2604, 0.682], ["O", 0.6151, 0.0739, 0.6482], ["O", 0.8395, 0.8425, 0.5988], ["O", 0.1973, 0.7394, 0.9172], ["O", 0.4434, 0.2692, 0.6467], ["O", 0.9301, 0.3838, 0.8097], ["O", 0.7762, 0.7382, 0.8853], ["Hf", 0.4058, 0.9944, 0.8352], ["O", 0.7589, 0.6623, 0.5479], ["O", 0.3925, 0.1108, 0.5258], ["Hf", 0.1203, 0.1263, 0.5675], ["O", 0.7631, 0.5617, 0.9437], ["Hf", 0.934, 0.9475, 0.6347], ["O", 0.2886, 0.4182, 0.6452], ["Si", 0.8349, 0.9231, 0.4872], ["Si", 0.2809, 0.0636, 0.9073], ["O", 0.6601, 0.5584, 0.6121], ["O", 0.6115, 0.0691, 0.9084], ["Si", 0.1147, 0.3995, 0.5027], ["O", 0.9983, 0.154, 0.8178], ["Hf", 0.1927, 0.4919, 0.8627], ["O", 0.816, 0.5971, 0.8024], ["O", 0.0937, 0.8082, 0.6872], ["O", 0.0114, 0.2776, 0.9576], ["Si", 0.1452, 0.4413, 0.6541], ["O", 0.747, 0.433, 0.8546], ["O", 0.0942, 0.4767, 0.6107], ["O", 0.8629, 0.8725, 0.6835], ["O", 0.7631, 0.1182, 0.7606]]}, "definitions": "The barrier for holes is the channel's valence edge less the insulator's, and that for electrons is the insulator's conduction edge less the channel's. By our own rule, the glass's valence edge passes over one filled level for every 20 anions, which in oxides usually puts it 0.2 to 0.7 eV under the highest, and with nitrogen can put it further. Its conduction edge passes over up to as many empty levels that are spread over fewer than ten atoms.", "run_times": ["r²SCAN and HSE06 on the channel's crystal in our DFT code (8 atoms): 40 s on 16 vCPUs (AMD EPYC).", "melt, quench and vibrations of the glass with PET-MAD, 6 runs (105 atoms): 878 to 936 s each on 4 vCPUs (Intel Xeon).", "r²SCAN relaxation of the glass in our DFT code, 6 runs (105 atoms): 92 to 231 s each on 16 vCPUs (AMD EPYC, Intel Xeon).", "levels of the glass in our DFT code, once with HSE06 and twice with dielectric-dependent PBE0, 6 runs (105 atoms): 227 to 608 s each on 16 vCPUs (AMD EPYC, Intel Xeon).", "melt and quench of the insulator on the channel with PET-MAD, 10 runs (239 atoms): 597 to 1,427 s each on 16 vCPUs (AMD EPYC, Intel Xeon).", "r²SCAN relaxation of the stack in our DFT code, 10 runs (239 atoms): 244 to 1,088 s each on 16 vCPUs (AMD EPYC, Intel Xeon)."]}